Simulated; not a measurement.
{"step": "Si–F + H₂O → Si–OH + HF", "site": "a dangling bond on Si, backed by three Si", "place": "0.8 Å into the Si₀.₇₅Ge₀.₂₅ from interface 2, strained Si₀.₇₅Ge₀.₂₅(001) under SiO₂", "stack": "SiO₂ on strained Si₀.₇₅Ge₀.₂₅(001)", "series": ["water at one passivated site (at H110, a dangling bond on Si, backed by three Si) in a stack of SiO₂ on strained Si₀.₇₅Ge₀.₂₅(001), by the passivant", "the step X–F + H₂O → X–OH + HF (X is the site's own atom), at the dangling bonds in a stack of SiO₂ on strained Si₀.₇₅Ge₀.₂₅(001)"], "model": "The clean cell has 208 atoms and is 10.9 × 10.9 Å in the plane. It repeats 18 Å of Si₀.₇₅Ge₀.₂₅ and 12 Å of amorphous SiO₂, with no vacuum. In the plane the Si₀.₇₅Ge₀.₂₅ has r²SCAN's lattice constant of Si (a = 5.444 Å). The alloy is ordered, but its atoms that bond to the film's anions are all Si, and so are those that bear H. Its band edges are those of a 16-atom cell of another order, which in r²SCAN lay within 0.06 eV (about 10% of the gap) of the mean of six random 64-atom ones. The film is one small, fully bonded network of about 2.2 g/cm³, which stands in for the glass. The channel's atoms with one, two and three bonds to O number 2, 5 and 2 at interface 1, and 2, 5 and 0 at interface 2. The cell has the bonds of a model of SiO₂ on Si(001). That is one of 48 networks that were annealed by switching bonds under a model of springs, with six H atoms on chosen sorts of site. The learned potential PET-MAD relaxed the lowest, and r²SCAN chose among eight for a low energy, a clean gap, a small field in the channel and a usual density. The cell was aged until 47 anneals and pushes with PET-MAD proposed nothing that r²SCAN put 0.01 eV lower. r²SCAN then relaxed its atoms and its period. A real interface has many local structures, and this is only one. The disorder of so small a cell leaves a built-in field of about 0.5 V/nm in the film, in HSE06, which shifts its levels with depth. The alloy's order has two planes of pure Si and two of half Ge in turn, which a trend with depth will follow. The three planes beside interface 2 have no Ge.", "method": "Plane-wave PAW DFT in our DFT code, with waves that fade out about a cutoff of 510 eV and end at 561, the one k-point (¼, ¼, ¼) and 0.01 eV of Gaussian smearing. A model of springs sketched routes for this step, with its possible partners and the sides from which they meet. A learned potential followed those, and proposed 4 routes. The meta-GGA r²SCAN took a single point at each one's top, and relaxed the ends of each, with all atoms free in a fixed lattice. It ran a climbing-image nudged elastic band of five inner images on 3 of them, and the one with about the lowest top is given, with a preference for the named bonds and for low ends. The screened hybrid HSE06 then relaxed that route's ends and band again. The values in the double range-separated hybrid HISS are single points on HSE06's structures. The values in r²SCAN+rVV10 and the GGA RPBE are single points on r²SCAN's structures. The periodic images of each stage's fitted dipole are removed by this study's own model of layered dielectrics. Every functional's start, top and end were solved with a search for lower electronic states. This is one step at one site of one model, and another mechanism can be lower. The energies have no vibrations, tunnelling or temperature.", "known_errors": "Against 10 measured activation energies of H₂'s reaction with dangling bonds and of the H's loss, with zero-point terms, HSE06 was 0.35 eV off on average (16% of their size). That missed our marks, but beat predicting no change between like cases. The others' mean misses were: HISS 0.36 eV (17%), r²SCAN 0.39 eV (18%). At the Si and Ge of a channel, its barriers counted from H₂ in the gas were on average 0.33 eV too low (21%), and its energies to free an H atom 0.48 eV too high (18%). Some of the measured barriers count from H₂ dissolved in the oxide, which could move that first error by 0.1 eV (6%) either way. Those are all in Si, SiGe, SiC or SiO₂, and no other material's, passivant's or step's energy was checked. In 162 cases drawn at random, a wider search from another seed found a top over 0.1 eV lower in r²SCAN for 11, by up to 1.05 eV (65% of its barrier). In 124 cases, VASP's r²SCAN barrier on the same structures differed by 0.01 eV on average (0.9%). A site alone was relaxed once from the clean stack's structure, with no search for lower forms. ", "notes": ["In HSE06 and r²SCAN an atom over 5 Å away moves by over 0.4 Å between the ends, so the energies may include a change in the stack itself."], "conventions": "The reaction energy is the end's less the start's. Each is this route's own local minimum, with the reactants or the products side by side, and their lowest form can lie well under it. Atoms keep their numbers in the clean stack, but for added ones and the site's own H, which follow those, and z runs across the layers. Each near atom is given in one periodic image, so a bond may cross the cell's edge. An IAO charge is an atom's charge in our DFT code's intrinsic atomic orbitals.", "bonds_in_HSE06": {"broken": ["Si7–F209", "O210–H212"], "formed": ["Si7–O210", "F209–H212"]}, "barrier_eV": {"HSE06": 0.69, "HISS": 0.72, "r²SCAN": 0.7, "r²SCAN+rVV10": 0.71, "RPBE": 0.66}, "reverse_barrier_eV": {"HSE06": 0.39, "HISS": 0.41, "r²SCAN": 0.38, "r²SCAN+rVV10": 0.38, "RPBE": 0.31}, "reaction_energy_eV": {"HSE06": 0.3, "HISS": 0.31, "r²SCAN": 0.32, "r²SCAN+rVV10": 0.33, "RPBE": 0.35}, "eV over the neutral passivated site alone and H₂O in the gas": {"start": {"HSE06": 0.69, "HISS": 0.66, "r²SCAN": 0.43, "r²SCAN+rVV10": 0.2, "RPBE": 1.12}, "top": {"HSE06": 1.37, "HISS": 1.38, "r²SCAN": 1.13, "r²SCAN+rVV10": 0.91, "RPBE": 1.78}, "end": {"HSE06": 0.98, "HISS": 0.97, "r²SCAN": 0.75, "r²SCAN+rVV10": 0.53, "RPBE": 1.46}}, "agreement_of_the_functionals": {"spread_of_the_barrier": "0.06 eV, or 9% of HSE06's barrier", "all_give_the_reaction_energy_one_sign": true}, "paths": {"HSE06": {"distance_along_it_angstrom": [0.0, 1.0, 2.05, 3.03, 4.11, 4.98, 5.89], "uncorrected_energy_eV": [0.0, 0.13, 0.46, 0.63, 0.56, 0.69, 0.3], "lengths_angstrom": {"Si7–F209": [1.63, 1.63, 1.65, 1.69, 1.75, 2.13, 2.66], "Si7–O210": [2.74, 2.21, 1.98, 1.91, 1.84, 1.81, 1.7], "F209–H212": [2.78, 2.58, 2.45, 2.12, 1.96, 1.55, 0.99], "O210–H212": [0.97, 0.98, 0.97, 0.97, 0.97, 1.0, 1.44]}}, "r²SCAN": {"distance_along_it_angstrom": [0.0, 1.07, 2.14, 3.15, 4.29, 5.13, 6.1], "uncorrected_energy_eV": [0.0, 0.18, 0.52, 0.67, 0.59, 0.71, 0.32], "lengths_angstrom": {"Si7–F209": [1.63, 1.64, 1.65, 1.69, 1.76, 2.14, 2.67], "Si7–O210": [2.74, 2.22, 2.01, 1.92, 1.85, 1.82, 1.71], "F209–H212": [2.77, 2.56, 2.5, 2.11, 1.97, 1.59, 1.0], "O210–H212": [0.97, 0.98, 0.97, 0.97, 0.97, 1.0, 1.44]}}}, "hydrogen's_vibrations_in_r²SCAN": {"moving_atoms_with_all_others_held": ["H212"], "harmonic_modes_per_cm": {"start": [713, 1183, 3473], "top": [856, 1045, 3017], "end": [974, 1127, 2505]}, "note": "The top's unstable mode needs atoms that are held here, so it isn't among these, and the top's zero-point term keeps a mode too many.", "zero_point_energy_to_add_eV": {"barrier": {"H": -0.028, "D": -0.02}, "reverse_barrier": {"H": 0.019, "D": 0.014}, "reaction_energy": {"H": -0.047, "D": -0.034}}}, "rates": {"about": "Estimates as (kT/h) exp(−barrier/kT), with any zero-point term above, and with no entropy or tunnelling. They are for atoms that already lie as at that end, so the supply of a reactant isn't in them. A barrier under 0.15 eV has none, nor has a path with no top between its ends, or an end that is held or that lies over a dip. The isotope ratio is from the harmonic partition functions of the modes above. An error of 0.1 eV is a factor of 18 at 125 °C, and of 6 at 400 °C.", "forward at 125 °C": {"log10_per_second": {"HSE06": 4.5, "HISS": 4.2, "r²SCAN": 4.4, "r²SCAN+rVV10": 4.3, "RPBE": 4.9}, "spread_in_decades": 0.7, "rate_over_that_with_D_for_every_moving_H": 1.3}, "forward at 400 °C": {"log10_per_second": {"HSE06": 8.2, "HISS": 8.0, "r²SCAN": 8.1, "r²SCAN+rVV10": 8.0, "RPBE": 8.4}, "spread_in_decades": 0.4, "rate_over_that_with_D_for_every_moving_H": 1.2}, "reverse at 125 °C": {"log10_per_second": {"HSE06": 7.7, "HISS": 7.5, "r²SCAN": 7.9, "r²SCAN+rVV10": 7.9, "RPBE": 8.8}, "spread_in_decades": 1.3, "rate_over_that_with_D_for_every_moving_H": 0.8}, "reverse at 400 °C": {"log10_per_second": {"HSE06": 10.1, "HISS": 9.9, "r²SCAN": 10.2, "r²SCAN+rVV10": 10.2, "RPBE": 10.7}, "spread_in_decades": 0.8, "rate_over_that_with_D_for_every_moving_H": 0.9}}, "electrons_in_HSE06": {"gap of Si₀.₇₅Ge₀.₂₅, eV": 0.91, "start": {"iao_charges": {"F209": -0.53, "O210": -0.7, "H211": 0.39, "H212": 0.4, "Si7": 0.61}}, "top": {"iao_charges": {"F209": -0.65, "O210": -0.64, "H211": 0.41, "H212": 0.43, "Si7": 0.56}}, "end": {"iao_charges": {"F209": -0.49, "O210": -0.77, "H211": 0.4, "H212": 0.44, "Si7": 0.51}}}, "ends_in_HSE06": {"start": [{"atom": "F209", "bonds_angstrom": {"Si7": 1.631}}, {"atom": "O210", "bonds_angstrom": {"H211": 0.966, "H212": 0.972}, "bond_angles_degrees": [103.8]}, {"atom": "H211", "bonds_angstrom": {"O210": 0.966}}, {"atom": "H212", "bonds_angstrom": {"O210": 0.972}}, {"atom": "Si7", "bonds_angstrom": {"F209": 1.631, "Si15": 2.321, "Si16": 2.385, "Si8": 2.431}, "bond_angles_degrees": [102.6, 104.1, 107.7, 111.1, 111.7, 119.4]}], "end": [{"atom": "F209", "bonds_angstrom": {"H212": 0.986}}, {"atom": "O210", "bonds_angstrom": {"H211": 0.97, "Si7": 1.702}, "bond_angles_degrees": [114.0]}, {"atom": "H211", "bonds_angstrom": {"O210": 0.97}}, {"atom": "H212", "bonds_angstrom": {"F209": 0.986}}, {"atom": "Si7", "bonds_angstrom": {"O210": 1.702, "Si16": 2.342, "Si15": 2.374, "Si8": 2.445}, "bond_angles_degrees": [97.1, 109.0, 109.1, 111.1, 112.2, 117.2]}]}, "near_atoms_in_HSE06_angstrom": {"start": {"H212": [2.3, -0.39, 0.02], "O210": [2.11, -1.27, 0.38], "F209": [-0.41, -0.71, 0.55], "H211": [1.26, -1.5, -0.02], "Si7": [0.07, -0.64, 2.11], "O170": [-0.88, 1.82, -1.42], "O185": [2.1, 1.41, 0.43], "Si8": [1.84, 1.03, 2.05], "O167": [-2.37, -1.56, -1.36], "O146": [2.6, -2.58, -1.63], "Si120": [-1.63, 2.76, -0.34], "O186": [-0.04, -2.91, -1.02], "O161": [-2.7, 1.87, 0.49], "Si128": [-1.66, -2.89, -0.76], "Si15": [-1.8, 0.13, 3.24], "O175": [-1.94, -2.98, 0.84], "O155": [-0.57, 3.44, 0.66], "Si116": [1.19, -3.27, -2.03], "Si4": [-3.38, 1.21, 1.82], "Si129": [3.19, 2.41, -0.27], "Si16": [0.95, -2.6, 3.14], "Si14": [0.98, 2.78, 3.33], "Si139": [3.63, -2.78, -0.35], "O199": [4.12, 1.5, -1.24], "O160": [4.59, -1.64, 0.34], "Si5": [-0.07, 4.31, 1.95], "Si23": [-0.46, 1.46, 4.63], "Si11": [3.69, 0.03, 3.13], "O156": [2.93, -3.79, 0.7], "Si6": [2.08, -4.31, 1.97], "Si24": [2.37, -1.33, 4.54]}, "top, those over 0.1 Å from the start": {"H212": [0.0, 0.0, 0.0], "O210": [0.19, -0.95, 0.27], "F209": [-0.46, 1.11, 0.98], "H211": [1.0, -1.33, -0.14], "Si7": [0.21, -0.61, 2.04], "O170": [-1.02, 1.88, -1.48], "O185": [2.23, 1.39, 0.42], "Si8": [1.96, 1.02, 2.03], "O146": [2.16, -2.32, -0.97], "Si120": [-1.75, 2.81, -0.35], "O186": [-0.34, -3.14, -1.17], "O161": [-2.88, 1.97, 0.45], "Si128": [-1.89, -2.93, -0.79], "Si15": [-1.78, 0.04, 3.11], "O175": [-2.07, -2.98, 0.82], "O155": [-0.73, 3.69, 0.54], "Si116": [1.09, -3.21, -1.89], "Si139": [3.57, -2.82, -0.26], "O199": [4.15, 1.63, -1.34], "O160": [4.39, -1.63, 0.44], "Si23": [-0.46, 1.39, 4.55], "O156": [3.12, -3.93, 0.8], "Si6": [2.14, -4.39, 2.04]}, "end, those over 0.1 Å from the start": {"H212": [-0.27, 0.45, 0.29], "O210": [0.03, -0.96, 0.4], "F209": [-0.44, 1.33, 0.7], "H211": [0.82, -1.26, -0.08], "Si7": [0.26, -0.82, 2.09], "O170": [-1.11, 1.99, -1.58], "O185": [2.22, 1.35, 0.42], "Si8": [1.94, 0.96, 2.02], "O167": [-2.46, -1.46, -1.34], "O146": [2.14, -2.32, -0.97], "Si120": [-1.8, 2.88, -0.4], "O186": [-0.37, -3.13, -1.15], "O161": [-2.89, 2.0, 0.44], "Si128": [-1.91, -2.88, -0.77], "Si15": [-1.72, 0.02, 3.08], "O175": [-2.09, -2.95, 0.84], "O155": [-0.78, 3.77, 0.5], "Si116": [1.06, -3.2, -1.87], "Si16": [1.08, -2.71, 3.21], "Si14": [0.95, 2.72, 3.21], "Si139": [3.54, -2.8, -0.27], "O199": [4.13, 1.63, -1.34], "O160": [4.39, -1.62, 0.44], "Si23": [-0.45, 1.39, 4.54], "O156": [3.13, -3.92, 0.8], "Si6": [2.18, -4.43, 2.03]}}, "other_routes_in_r²SCAN": ["Its top lies 0.12 eV under the given one's, and in it Si120–O210 also breaks.", "Its top lies 0.07 eV over the given one's."], "run_times": ["r²SCAN relaxation in our DFT code (208 atoms): 37 s on 16 vCPUs (AMD EPYC).", "r²SCAN single point with a search for lower states in our DFT code, 5 runs (208 to 211 atoms): 88 to 288 s each on 16 vCPUs (AMD EPYC, AMD EPYC 9755, Intel Xeon).", "sketches of the reaction's routes from a model of springs: 4 s on 2 vCPUs (AMD EPYC).", "searches for saddles and their ends with a learned potential, and not DFT (211 atoms): 89 s on one shared H100.", "r²SCAN single point in our DFT code, 4 runs (211 atoms): 31 to 82 s each on 16 vCPUs (AMD EPYC, Intel Xeon).", "r²SCAN relaxation of a reaction's end in our DFT code, 9 runs (208 to 211 atoms): 60 to 258 s each on 16 vCPUs (AMD EPYC, Intel Xeon).", "r²SCAN elastic band in our DFT code, 3 runs (211 atoms): 912 to 1,030 s each on 16 vCPUs (AMD EPYC, Intel Xeon).", "HSE06 relaxation in our DFT code (208 atoms): 221 s on 16 vCPUs (AMD EPYC).", "HSE06 single point with a search for lower states in our DFT code, 5 runs (208 to 211 atoms): 29 to 34 s each on one H100.", "HSE06 relaxation of a reaction's end in our DFT code, 3 runs (208 to 211 atoms): 226 to 484 s each on 16 vCPUs (AMD EPYC, Intel Xeon, Intel Xeon Platinum 8375C).", "HSE06 elastic band in our DFT code (211 atoms): 1,201 s on 32 vCPUs (AMD EPYC).", "HISS single point with a search for lower states in our DFT code, 4 runs (208 to 211 atoms): 45 to 46 s each on one H100.", "HISS single point with a search for lower states in our DFT code (208 atoms): 58 s on one H200.", "RPBE single point with a search for lower states in our DFT code, 5 runs (208 to 211 atoms): 51 to 162 s each on 16 vCPUs (AMD EPYC, AMD EPYC 9755, Intel Xeon).", "r²SCAN+rVV10 single point with a search for lower states in our DFT code, 5 runs (208 to 211 atoms): 75 to 161 s each on 16 vCPUs (AMD EPYC, Intel Xeon).", "r²SCAN displacements of hydrogen in our DFT code, 3 runs (211 atoms): 121 to 245 s each on 16 vCPUs (AMD EPYC, Intel Xeon Platinum 8488C)."]}